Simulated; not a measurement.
{"formula": "BaIn2O4", "space_group": "Pnma", "property": "elastic stiffness", "method": {"name": "r²SCAN, from the stresses under strains of about 1% with the atoms relaxed, at 0 K", "program": "dft", "known_error": "In our tests of r²SCAN on semiconductors and insulators without moments, the bulk modulus was typically 6% from the measured one (167 crystals), and the shear modulus 4%, mostly too high (57)."}, "notes": ["The constants are the independent ones, in Voigt's notation, with x along a and y in the plane of a and b.", "The first three moduli are a polycrystal's, as Hill's means of Reuss's and Voigt's bounds, and they give the sound speeds and the Debye temperature. The hydrostatic bulk modulus is a single crystal's, in the limit of zero pressure. The minimum conductivity is Cahill's estimate of what vibrations alone would carry in the same solid fully disordered, at high temperature, and isn't the crystal's.", "An elastically stable crystal can still have unstable vibrations.", "The remaining notes are on the crystal's structure and ground state.", "The gap in r²SCAN is typically 20 to 30% too narrow, by our tests."], "structure": {"cell": {"a": 10.158, "b": 3.328, "c": 11.761}, "sites": [["Ba", "4c", 0.2451, 0.25, 0.1514], ["In", "4c", 0.0701, 0.25, 0.3906], ["In", "4c", 0.0793, 0.25, 0.8937], ["O", "4c", 0.0716, 0.25, 0.5744], ["O", "4c", 0.2934, 0.25, 0.8471], ["O", "4c", 0.3857, 0.25, 0.5153], ["O", "4c", 0.4786, 0.25, 0.2825]], "relaxed_in": "r²SCAN", "starting_structure": "a calculated one from the Alexandria database"}, "values": {"bulk_modulus_GPa": 139, "shear_modulus_GPa": 63.3, "young_modulus_GPa": 165, "poisson_ratio": 0.3, "elastically_stable": true, "elastic_constants_GPa": {"C11": 216, "C12": 82.0, "C13": 99.0, "C22": 266, "C23": 102, "C33": 211, "C44": 59.1, "C55": 67.0, "C66": 56.6}, "density_g_per_cm3": 7.2, "hydrostatic_bulk_modulus_GPa": 139, "bulk_modulus_bounds_GPa": [139, 140], "shear_modulus_bounds_GPa": [62.6, 63.9], "universal_anisotropy_index": 0.12, "bulk_over_shear_modulus": 2.2, "young_moduli_along_x_y_z_GPa": [165, 210, 149], "linear_compressibilities_along_x_y_z_per_TPa": [2.73, 1.96, 2.51], "longitudinal_sound_speed_km_per_s": 5.57, "transverse_sound_speed_km_per_s": 2.96, "mean_sound_speed_km_per_s": 3.31, "debye_temperature_K": 407, "minimum_lattice_thermal_conductivity_W_per_m_K": 1.1}, "ground_state": {"method": "r²SCAN", "program": "dft", "energy_above_hull_meV_per_atom": 0, "magnetic_order": "none"}, "run_times": {"this_property": ["r²SCAN relaxation in a fixed cell for the elastic constants, 6 runs (28 atoms, 60 k-points, 4 steps): 21 to 27 s each on 16 vCPUs (AMD EPYC), summing to 2.4 min."]}}